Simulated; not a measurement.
{"material": "amorphous SiO₂/largely crystalline HfO₂ with an oxide layer of 50% Ce and 50% Sr", "family": "dipole layers between amorphous silica and largely crystalline hafnia", "design": {"dopant": "Sr", "codopant": "Ce", "share": 50}, "added_cations_1e14_per_cm2": {"Ce": 3.63, "Sr": 3.63}, "method": "Learned potentials made this structure. NEP89 quenched the two films, and PET-MAD relaxed them, and then, with every mass set to 25 u, melted the middle of the stack at 5000 K, held it at 3200 K for 4.5 ps, cooled it to 1400 K in 9 ps and then to 100 K, and relaxed it. r²SCAN at 500 eV (PAW, Γ point, dipole correction) then relaxed it for up to 12 steps, towards 0.12 eV/Å. Atoms tagged 0 stayed where the potentials put them, and those tagged 2 moved as one body. The undoped stacks' and crystalline oxides' values were calculated beforehand in the DFT code, with the same PAW files. A threshold shift is the vacuum step of a blank, which is the same stack with a layer of HfO₂, less this stack's.", "check_against_measurements": "This method missed its check: for six elements, differences between mean shifts were 0.32 V off, where 0.25 was allowed and predicting no change gives 0.44. That supports a large change's direction, and not its size. The other quantities are unchecked. No measured shift was compared for Ce. Measured with Sr alone, in other stacks: the most negative of five caps of unknown dose (Kirsch et al., Applied Physics Letters, 2008), whose shifts were 0.25 to 0.6 V in size (Sivasubramani et al., VLSI Symposium 2007).", "limits": "There is no silicon channel, gate metal or fixed charge, and the layer was put at the interface by hand. The potentials have no explicit long-range electrostatics. PET-MAD's energies favour large dipoles more than r²SCAN's do, so it probably exaggerates differences between layers. The slab's free faces can set its gap. The melt's height is fixed by an assumed volume for each oxide, which the added thickness mostly repeats.", "note": "This is one small glass. Its step scatters from glass to glass by 0.6 to 1.2 V, depending on the layer, so only the mean of many is a prediction. A state's shares are as the DFT code divides it among the atoms, and another division would give other shares.", "zero_of_the_shifts": "The blank only adds HfO₂ to HfO₂, which should shift nothing, yet its vacuum step lies 0.26 ± 0.05 V from that of the stack with no layer, for an unknown cause. So the zero of these shifts is unsure by about that much, and those from the blank were mostly more negative than the measured ones.", "threshold_shift_of_all_cells_V": {"mean": -0.709, "standard_error": 0.071, "cells": 123, "mean_from_the_stack_with_no_layer": -0.44}, "r2SCAN": {"vacuum_step_hafnia_less_silica_eV": -1.452, "slab_gap_eV": 0.866, "highest_filled_state_shares": {"O": 0.94, "Si": 0.04, "Hf": 0.0, "Sr": 0.01, "Ce": 0.0}, "lowest_empty_state_shares": {"O": 0.04, "Si": 0.0, "Hf": 0.0, "Sr": 0.0, "Ce": 0.96}, "threshold_shift_V": -0.41, "largest_force_left_eV_per_angstrom": 0.658, "dopants": {"Ce": {"effective_coordination_number": 5.83, "oxygen_bond_angstrom": 2.277, "share_of_its_oxygens_on_Si": 0.33, "share_of_its_oxygens_on_Hf": 0.71}, "Sr": {"effective_coordination_number": 4.15, "oxygen_bond_angstrom": 2.462, "share_of_its_oxygens_on_Si": 0.82, "share_of_its_oxygens_on_Hf": 0.12}}, "Si_O_Si_bridges": 41, "oxygens_on_one_Si": 14, "O_O_bonds": 0}, "structure_from_the_learned_potentials": {"cell_angstrom": [10.5, 10.5, 29.0], "elements": "O O O O Si O Si O O O O O Si O O Si Si Si O Si Si O O O Si O Si O O Si O O O Si O O O O O Si Si O O Si O O O O O Si Si O O O O O O Si Si O Si O O O Si Si O O Si O O Si O Hf Hf O O O O O O O O O O O O Hf O O Hf Hf O O O Hf Hf O O Hf O Hf Hf O Hf Hf Hf Hf O O Hf O Hf O O O O O O O O O O Hf O O O O Hf Hf Hf Hf O O O O Hf O Hf O O Hf O O O Sr O Ce Ce O O O O O O Ce O O Sr Sr Sr Ce O O", "tags": "01001111001000010100011011110001001000001110110010001011111100011010110121211222221112211222122211121112112111222212111121112122211212222221211111111111111111111111", "positions_angstrom": [[7.958, 3.794, 7.54], [6.085, 8.295, 9.909], [5.118, 6.359, 5.24], [9.864, 5.05, 5.989], [3.038, 9.256, 9.56], [0.578, 3.116, 9.53], [3.711, 4.498, 10.769], [4.232, 9.071, 13.39], [9.252, 0.925, 7.691], [0.346, 1.408, 5.558], [2.125, 10.092, 10.622], [6.62, 9.999, 7.554], [1.799, 3.466, 8.502], [5.679, 4.941, 7.329], [5.818, 0.955, 5.381], [2.764, 8.403, 13.703], [1.825, 1.175, 6.236], [5.577, 8.14, 13.774], [1.164, 7.209, 6.447], [4.845, 2.131, 5.932], [5.746, 4.946, 5.696], [6.479, 3.182, 9.57], [6.42, 1.39, 11.692], [1.703, 10.051, 6.241], [10.31, 2.157, 10.629], [2.96, 4.406, 14.295], [5.049, 7.27, 10.778], [3.025, 6.78, 13.78], [5.318, 7.782, 7.57], [0.31, 5.913, 7.021], [3.46, 8.271, 5.895], [5.236, 0.839, 16.35], [8.858, 8.914, 8.72], [5.643, 9.071, 8.503], [3.646, 8.049, 10.47], [2.117, 8.838, 8.32], [7.311, 4.863, 5.231], [4.976, 3.59, 5.18], [1.847, 2.175, 7.524], [2.095, 8.552, 6.722], [9.582, 7.533, 9.4], [1.669, 8.573, 12.588], [7.623, 0.554, 9.691], [9.296, 1.217, 6.062], [5.643, 7.298, 12.308], [3.124, 3.893, 9.331], [4.357, 10.012, 8.821], [9.771, 6.56, 8.046], [10.0, 9.739, 12.006], [6.4, 3.652, 8.013], [5.002, 7.804, 5.97], [8.697, 2.614, 5.486], [8.742, 6.822, 10.543], [8.28, 0.032, 5.512], [10.21, 0.652, 9.924], [3.417, 1.051, 14.618], [4.778, 5.731, 10.37], [9.008, 0.046, 8.99], [8.993, 9.615, 16.703], [0.676, 5.66, 13.539], [6.719, 10.214, 5.917], [3.318, 1.574, 5.658], [5.481, 2.404, 7.442], [0.375, 2.545, 12.045], [0.801, 9.188, 11.336], [8.514, 4.124, 6.043], [0.469, 8.078, 10.155], [6.064, 8.851, 5.292], [7.222, 1.992, 10.465], [2.479, 5.243, 11.628], [1.253, 4.799, 7.753], [2.232, 5.401, 13.219], [6.289, 2.508, 21.997], [8.758, 9.545, 19.709], [7.754, 2.505, 23.389], [7.592, 9.886, 17.625], [10.07, 4.252, 20.032], [1.036, 6.008, 22.0], [1.036, 9.512, 21.996], [1.039, 2.511, 22.006], [9.012, 9.521, 21.799], [3.8, 7.762, 23.756], [5.262, 7.392, 15.251], [10.054, 2.335, 18.089], [8.702, 2.689, 10.704], [6.606, 4.253, 23.819], [3.763, 9.522, 21.8], [1.037, 0.835, 18.514], [7.504, 4.268, 19.766], [3.798, 4.26, 23.766], [5.176, 7.756, 22.29], [7.758, 6.005, 23.388], [4.788, 6.17, 18.02], [1.361, 7.761, 23.808], [9.014, 2.509, 21.807], [5.17, 0.758, 22.289], [6.017, 4.266, 18.183], [6.892, 8.968, 13.943], [9.4, 0.321, 15.816], [10.42, 0.761, 22.291], [4.978, 0.716, 20.03], [6.101, 0.85, 18.187], [3.654, 9.436, 19.646], [6.611, 7.756, 23.815], [3.729, 6.207, 19.771], [3.446, 10.209, 16.324], [7.759, 9.51, 23.385], [3.586, 2.366, 19.774], [7.638, 0.759, 19.766], [7.687, 7.821, 19.371], [2.508, 6.008, 23.385], [6.286, 9.507, 22.0], [2.507, 2.509, 23.394], [9.046, 4.26, 23.763], [2.388, 1.25, 17.004], [1.354, 0.758, 23.818], [10.187, 0.696, 20.147], [4.667, 4.301, 20.039], [2.465, 0.598, 19.936], [10.153, 7.806, 20.136], [9.045, 0.757, 23.764], [4.942, 7.813, 20.204], [1.801, 2.797, 19.127], [8.686, 5.979, 19.592], [6.603, 0.758, 23.814], [2.174, 9.416, 18.011], [3.796, 0.761, 23.762], [1.358, 4.262, 23.82], [10.423, 7.761, 22.287], [8.717, 2.543, 19.607], [1.022, 7.608, 18.513], [10.422, 4.258, 22.294], [2.437, 7.862, 19.96], [9.013, 6.011, 21.803], [9.05, 7.762, 23.756], [3.766, 6.006, 21.803], [2.507, 9.513, 23.384], [3.763, 2.513, 21.808], [5.17, 4.254, 22.294], [1.944, 5.72, 19.03], [6.287, 6.004, 22.004], [0.791, 4.263, 18.122], [1.521, 6.849, 16.636], [10.077, 9.512, 18.044], [4.768, 2.531, 18.187], [4.04, 1.158, 12.159], [10.495, 4.228, 16.286], [6.562, 7.699, 17.308], [3.84, 2.724, 15.724], [7.416, 5.776, 17.722], [2.621, 4.222, 16.987], [5.319, 4.269, 16.241], [7.311, 2.558, 17.876], [4.279, 3.368, 11.686], [8.701, 8.078, 16.261], [3.434, 5.971, 16.059], [8.622, 4.986, 14.45], [4.823, 9.459, 17.925], [7.755, 9.351, 11.804], [8.85, 2.602, 15.752], [9.494, 4.864, 11.911], [9.895, 6.068, 15.44], [10.043, 6.097, 18.132], [2.459, 8.896, 15.201]]}, "structure_after_r2SCAN": {"cell_angstrom": [10.5, 10.5, 29.0], "elements": "O O O O Si O Si O O O O O Si O O Si Si Si O Si Si O O O Si O Si O O Si O O O Si O O O O O Si Si O O Si O O O O O Si Si O O O O O O Si Si O Si O O O Si Si O O Si O O Si O Hf Hf O O O O O O O O O O O O Hf O O Hf Hf O O O Hf Hf O O Hf O Hf Hf O Hf Hf Hf Hf O O Hf O Hf O O O O O O O O O O Hf O O O O Hf Hf Hf Hf O O O O Hf O Hf O O Hf O O O Sr O Ce Ce O O O O O O Ce O O Sr Sr Sr Ce O O", "tags": "01001111001000010100011011110001001000001110110010001011111100011010110121211222221112211222122211121112112111222212111121112122211212222221211111111111111111111111", "positions_angstrom": [[7.958, 3.794, 7.54], [6.109, 8.295, 9.874], [5.118, 6.359, 5.24], [9.864, 5.05, 5.989], [3.055, 9.22, 9.543], [0.708, 3.114, 9.674], [3.756, 4.428, 10.603], [4.323, 9.012, 13.047], [9.252, 0.925, 7.691], [0.346, 1.408, 5.558], [2.14, 10.075, 10.582], [6.62, 9.999, 7.554], [1.799, 3.466, 8.502], [5.679, 4.941, 7.329], [5.818, 0.955, 5.381], [2.886, 8.309, 13.422], [1.825, 1.175, 6.236], [5.636, 8.085, 13.561], [1.164, 7.209, 6.447], [4.845, 2.131, 5.932], [5.746, 4.946, 5.696], [6.467, 3.178, 9.57], [6.623, 1.459, 11.79], [1.703, 10.051, 6.241], [10.305, 2.133, 10.651], [2.796, 4.375, 13.96], [5.096, 7.203, 10.67], [3.12, 6.695, 13.317], [5.318, 7.782, 7.57], [0.31, 5.913, 7.021], [3.46, 8.271, 5.895], [5.187, 0.849, 15.858], [8.858, 8.914, 8.72], [5.643, 9.071, 8.503], [3.673, 7.985, 10.412], [2.117, 8.838, 8.32], [7.311, 4.863, 5.231], [4.976, 3.59, 5.18], [1.847, 2.175, 7.524], [2.095, 8.552, 6.722], [9.576, 7.56, 9.366], [1.636, 8.628, 12.548], [7.632, 0.551, 9.688], [9.296, 1.217, 6.062], [5.768, 7.196, 12.158], [3.226, 3.818, 9.162], [4.357, 10.012, 8.821], [9.771, 6.56, 8.046], [9.983, 9.767, 11.927], [6.4, 3.652, 8.013], [5.002, 7.804, 5.97], [8.697, 2.614, 5.486], [8.669, 6.909, 10.487], [8.28, 0.032, 5.512], [10.252, 0.667, 9.886], [3.292, 0.938, 14.196], [4.821, 5.675, 10.244], [9.02, 0.05, 8.986], [8.98, 9.539, 16.21], [0.641, 5.769, 13.131], [6.719, 10.214, 5.917], [3.318, 1.574, 5.658], [5.481, 2.404, 7.442], [0.131, 2.434, 12.174], [0.79, 9.207, 11.28], [8.514, 4.124, 6.043], [0.468, 8.058, 10.128], [6.064, 8.851, 5.292], [7.265, 2.01, 10.438], [2.427, 5.138, 11.291], [1.253, 4.799, 7.753], [2.17, 5.392, 12.862], [6.253, 2.494, 21.487], [8.729, 9.555, 19.21], [7.718, 2.492, 22.88], [7.588, 9.907, 17.088], [10.034, 4.232, 19.531], [1.0, 5.995, 21.49], [1.001, 9.499, 21.487], [1.003, 2.498, 21.497], [8.976, 9.508, 21.289], [3.764, 7.748, 23.246], [5.275, 7.265, 14.938], [10.052, 2.294, 17.579], [8.741, 2.738, 10.525], [6.57, 4.24, 23.309], [3.728, 9.509, 21.29], [1.0, 0.834, 18.044], [7.471, 4.269, 19.297], [3.763, 4.246, 23.257], [5.14, 7.743, 21.78], [7.723, 5.992, 22.879], [4.74, 6.191, 17.527], [1.326, 7.747, 23.299], [8.979, 2.496, 21.298], [5.134, 0.745, 21.779], [6.008, 4.224, 17.678], [6.907, 8.944, 13.83], [9.52, 0.097, 15.215], [10.384, 0.748, 21.782], [4.951, 0.713, 19.528], [6.103, 0.876, 17.683], [3.614, 9.429, 19.157], [6.576, 7.743, 23.305], [3.693, 6.194, 19.27], [3.442, 10.223, 15.902], [7.723, 9.496, 22.876], [3.558, 2.351, 19.267], [7.606, 0.741, 19.267], [7.652, 7.83, 18.896], [2.473, 5.995, 22.876], [6.25, 9.494, 21.49], [2.471, 2.496, 22.884], [9.01, 4.247, 23.253], [2.364, 1.278, 16.572], [1.319, 0.745, 23.308], [10.151, 0.672, 19.653], [4.645, 4.29, 19.526], [2.439, 0.591, 19.466], [10.12, 7.781, 19.628], [9.01, 0.744, 23.254], [4.909, 7.797, 19.695], [1.757, 2.795, 18.696], [8.639, 5.955, 19.104], [6.567, 0.745, 23.305], [2.14, 9.407, 17.546], [3.761, 0.748, 23.253], [1.322, 4.249, 23.311], [10.388, 7.748, 21.777], [8.688, 2.534, 19.066], [0.964, 7.601, 18.026], [10.387, 4.244, 21.785], [2.398, 7.843, 19.466], [8.977, 5.998, 21.293], [9.015, 7.749, 23.246], [3.73, 5.992, 21.293], [2.472, 9.499, 22.874], [3.728, 2.5, 21.298], [5.135, 4.241, 21.784], [1.931, 5.737, 18.458], [6.252, 5.991, 21.494], [0.752, 4.217, 17.628], [1.345, 6.817, 16.121], [10.048, 9.482, 17.559], [4.735, 2.521, 17.675], [4.237, 1.054, 11.897], [10.551, 4.15, 15.756], [6.512, 7.711, 16.896], [3.805, 2.716, 15.26], [7.364, 5.787, 17.265], [2.61, 4.164, 16.56], [5.221, 4.287, 15.766], [7.273, 2.564, 17.43], [4.296, 3.325, 11.574], [8.651, 7.979, 15.876], [3.339, 5.968, 15.685], [8.648, 4.887, 13.906], [4.823, 9.461, 17.457], [7.786, 9.259, 11.686], [9.628, 2.345, 14.303], [9.42, 4.954, 11.593], [9.817, 6.004, 15.062], [9.989, 6.026, 17.644], [2.759, 8.602, 14.989]]}, "run_times": ["melt and quench of 2 cells with the learned potential PET-MAD, 64 runs (164 atoms): 2,319 to 6,924 s each on 4 vCPUs (AMD EPYC, Intel Xeon).", "r²SCAN relaxation, 128 runs (164 atoms): 512 to 8,379 s each on 16 vCPUs (AMD EPYC, Intel Xeon).", "HSE06 single point, 4 runs (164 atoms): 915 to 1,430 s each on 16 vCPUs (Intel Xeon)."]}